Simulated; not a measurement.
{"series": "Ions by the loss of X from Ru(CO)4X, in the gas", "what_changes": "the ligand X", "about": "These values are gathered from the members' own records, and the series may have further members that aren't given here. A pair of members is compared in the methods that have both. The methods disagree on it if two put it in opposite orders, each by more than any stated margin, and it's otherwise too close to tell if one is within that margin. Signs are counted likewise. A percentage is null where the mean size is within the margin. Agreement between methods doesn't show that they're right.", "quantities": [{"quantity": "the threshold at 0 K of dissociative attachment, with the electron on what is lost, in eV", "methods_and_checks": ["A threshold is the least energy that an electron has to bring for the parts at rest, with no barrier or resonance calculated, and a negative one means that the step gives out energy. Single points in PySCF, in a triple-zeta basis with diffuse functions (quadruple zeta for CCSD(T)), on ωB97X-D3(BJ) structures, with a shared spin–orbit shift and, unless the value is vertical, zero-point energy. A member may never have been made. Each ion has the lowest form that any start reached. Other isomers weren't searched for, and may lie lower. Thresholds of attachment aren't checked against measurements."], "members": [{"member": "e⁻ + RuH(CO)4 → Ru(CO)4 + H⁻ (X = H)", "ωB97M-V": 1.66, "PBE0-D3(BJ)": 1.71, "r²SCAN-D4": 1.68, "B2GP-PLYP-D3(BJ)": 1.61}, {"member": "e⁻ + RuF(CO)4 → Ru(CO)4 + F⁻ (X = F)", "ωB97M-V": 0.25, "PBE0-D3(BJ)": 0.17, "r²SCAN-D4": 0.31, "B2GP-PLYP-D3(BJ)": -0.15}, {"member": "e⁻ + RuCl(CO)4 → Ru(CO)4 + Cl⁻ (X = Cl)", "ωB97M-V": -0.64, "PBE0-D3(BJ)": -0.68, "r²SCAN-D4": -0.68, "B2GP-PLYP-D3(BJ)": -0.91}, {"member": "e⁻ + RuBr(CO)4 → Ru(CO)4 + Br⁻ (X = Br)", "ωB97M-V": -0.81, "PBE0-D3(BJ)": -0.84, "r²SCAN-D4": -0.86, "B2GP-PLYP-D3(BJ)": -1.02}, {"member": "e⁻ + RuI(CO)4 → Ru(CO)4 + I⁻ (X = I)", "ωB97M-V": -0.98, "PBE0-D3(BJ)": -0.97, "r²SCAN-D4": -1.02, "B2GP-PLYP-D3(BJ)": -1.08}], "agreement": {"margin": 0.05, "all methods": {"on_each_member's_sign": {"agree": 4, "disagree": 1}, "on_each_pair's_order": {"agree": 10, "disagree": 0}}, "PBE0-D3(BJ) against ωB97M-V": {"on_each_member's_sign": {"agree": 5, "disagree": 0}, "on_each_pair's_order": {"agree": 10, "disagree": 0}, "mean_difference": -0.018, "mean_absolute_difference_as_percent_of_the_mean_size": 4.8, "mean_absolute_difference_in_changes_between_members_as_percent_of_their_mean_size": 4.9}, "r²SCAN-D4 against ωB97M-V": {"on_each_member's_sign": {"agree": 5, "disagree": 0}, "on_each_pair's_order": {"agree": 10, "disagree": 0}, "mean_difference": -0.01, "mean_absolute_difference_as_percent_of_the_mean_size": 4.8, "mean_absolute_difference_in_changes_between_members_as_percent_of_their_mean_size": 4.4}, "B2GP-PLYP-D3(BJ) against ωB97M-V": {"on_each_member's_sign": {"agree": 4, "disagree": 1}, "on_each_pair's_order": {"agree": 10, "disagree": 0}, "mean_difference": -0.206, "mean_absolute_difference_as_percent_of_the_mean_size": 23.7, "mean_absolute_difference_in_changes_between_members_as_percent_of_their_mean_size": 13.7}}}, {"quantity": "the threshold at 0 K of dissociative ionisation, in eV", "methods_and_checks": ["A threshold is the least energy that an electron has to bring for the parts at rest, with no barrier or resonance calculated, and a negative one means that the step gives out energy. Single points in PySCF, in a triple-zeta basis with diffuse functions (quadruple zeta for CCSD(T)), on ωB97X-D3(BJ) structures, with a shared spin–orbit shift and, unless the value is vertical, zero-point energy. A member may never have been made. Each ion has the lowest form that any start reached. Other isomers weren't searched for, and may lie lower. The check that follows covers only the members that are marked as within it. On 16 measured thresholds of dissociative ionisation (of halomethanes, three hydrides and three carbonyls), ωB97M-V is off by a mean of 0.25 eV (2.1%), which passes the limit of 3% that was set beforehand, as do its trends."], "members": [{"member": "e⁻ + RuH(CO)4 → Ru(CO)4⁺ + H + 2 e⁻ (X = H)", "ωB97M-V": 9.57, "PBE0-D3(BJ)": 9.76, "r²SCAN-D4": 10.07, "B2GP-PLYP-D3(BJ)": 9.91}, {"member": "e⁻ + RuF(CO)4 → Ru(CO)4⁺ + F + 2 e⁻ (X = F)", "ωB97M-V": 10.73, "PBE0-D3(BJ)": 10.87, "r²SCAN-D4": 11.31, "B2GP-PLYP-D3(BJ)": 10.99}, {"member": "e⁻ + RuCl(CO)4 → Ru(CO)4⁺ + Cl + 2 e⁻ (X = Cl)", "ωB97M-V": 10.08, "PBE0-D3(BJ)": 10.31, "r²SCAN-D4": 10.6, "B2GP-PLYP-D3(BJ)": 10.39}, {"member": "e⁻ + RuBr(CO)4 → Ru(CO)4⁺ + Br + 2 e⁻ (X = Br)", "note": "ωB97M-V lies 0.34 eV outside the other functionals' range for this value, so the main value is unsure. In smaller compounds of transition metals where it did so, CCSD(T) usually lay towards the others.", "ωB97M-V": 9.56, "PBE0-D3(BJ)": 9.9, "r²SCAN-D4": 10.18, "B2GP-PLYP-D3(BJ)": 10.0}, {"member": "e⁻ + RuI(CO)4 → Ru(CO)4⁺ + I + 2 e⁻ (X = I)", "note": "ωB97M-V lies 0.39 eV outside the other functionals' range for this value, so the main value is unsure. In smaller compounds of transition metals where it did so, CCSD(T) usually lay towards the others.", "ωB97M-V": 9.08, "PBE0-D3(BJ)": 9.48, "r²SCAN-D4": 9.7, "B2GP-PLYP-D3(BJ)": 9.62}], "agreement": {"margin": 0.05, "all methods": {"on_each_member's_sign": {"agree": 5, "disagree": 0}, "on_each_pair's_order": {"agree": 9, "disagree": 0, "too_close_to_tell": 1}}, "PBE0-D3(BJ) against ωB97M-V": {"on_each_member's_sign": {"agree": 5, "disagree": 0}, "on_each_pair's_order": {"agree": 9, "disagree": 0, "too_close_to_tell": 1}, "mean_difference": 0.26, "mean_absolute_difference_as_percent_of_the_mean_size": 2.7, "mean_absolute_difference_in_changes_between_members_as_percent_of_their_mean_size": 17.5}, "r²SCAN-D4 against ωB97M-V": {"on_each_member's_sign": {"agree": 5, "disagree": 0}, "on_each_pair's_order": {"agree": 9, "disagree": 0, "too_close_to_tell": 1}, "mean_difference": 0.568, "mean_absolute_difference_as_percent_of_the_mean_size": 5.8, "mean_absolute_difference_in_changes_between_members_as_percent_of_their_mean_size": 8.9}, "B2GP-PLYP-D3(BJ) against ωB97M-V": {"on_each_member's_sign": {"agree": 5, "disagree": 0}, "on_each_pair's_order": {"agree": 9, "disagree": 0, "too_close_to_tell": 1}, "mean_difference": 0.378, "mean_absolute_difference_as_percent_of_the_mean_size": 3.9, "mean_absolute_difference_in_changes_between_members_as_percent_of_their_mean_size": 18.1}}}, {"quantity": "the threshold at 0 K of dissociative attachment, with the electron on what remains, in eV", "methods_and_checks": ["A threshold is the least energy that an electron has to bring for the parts at rest, with no barrier or resonance calculated, and a negative one means that the step gives out energy. Single points in PySCF, in a triple-zeta basis with diffuse functions (quadruple zeta for CCSD(T)), on ωB97X-D3(BJ) structures, with a shared spin–orbit shift and, unless the value is vertical, zero-point energy. A member may never have been made. Each ion has the lowest form that any start reached. Other isomers weren't searched for, and may lie lower. Thresholds of attachment aren't checked against measurements."], "members": [{"member": "e⁻ + RuH(CO)4 → Ru(CO)4⁻ + H (X = H)", "note": "ωB97M-V lies 0.37 eV outside the other functionals' range for this value, so the main value is unsure. In smaller compounds of transition metals where it did so, CCSD(T) usually lay towards the others.", "ωB97M-V": 0.73, "PBE0-D3(BJ)": 0.36, "r²SCAN-D4": 0.24, "B2GP-PLYP-D3(BJ)": 0.16}, {"member": "e⁻ + RuF(CO)4 → Ru(CO)4⁻ + F (X = F)", "note": "ωB97M-V lies 0.42 eV outside the other functionals' range for this value, so the main value is unsure. In smaller compounds of transition metals where it did so, CCSD(T) usually lay towards the others.", "ωB97M-V": 1.89, "PBE0-D3(BJ)": 1.46, "r²SCAN-D4": 1.48, "B2GP-PLYP-D3(BJ)": 1.24}, {"member": "e⁻ + RuCl(CO)4 → Ru(CO)4⁻ + Cl (X = Cl)", "note": "ωB97M-V lies 0.34 eV outside the other functionals' range for this value, so the main value is unsure. In smaller compounds of transition metals where it did so, CCSD(T) usually lay towards the others.", "ωB97M-V": 1.25, "PBE0-D3(BJ)": 0.91, "r²SCAN-D4": 0.76, "B2GP-PLYP-D3(BJ)": 0.64}, {"member": "e⁻ + RuBr(CO)4 → Ru(CO)4⁻ + Br (X = Br)", "ωB97M-V": 0.72, "PBE0-D3(BJ)": 0.5, "r²SCAN-D4": 0.35, "B2GP-PLYP-D3(BJ)": 0.25}, {"member": "e⁻ + RuI(CO)4 → Ru(CO)4⁻ + I (X = I)", "ωB97M-V": 0.25, "PBE0-D3(BJ)": 0.08, "r²SCAN-D4": -0.14, "B2GP-PLYP-D3(BJ)": -0.13}], "agreement": {"margin": 0.05, "all methods": {"on_each_member's_sign": {"agree": 4, "disagree": 1}, "on_each_pair's_order": {"agree": 9, "disagree": 0, "too_close_to_tell": 1}}, "PBE0-D3(BJ) against ωB97M-V": {"on_each_member's_sign": {"agree": 5, "disagree": 0}, "on_each_pair's_order": {"agree": 9, "disagree": 0, "too_close_to_tell": 1}, "mean_difference": -0.306, "mean_absolute_difference_as_percent_of_the_mean_size": 31.6, "mean_absolute_difference_in_changes_between_members_as_percent_of_their_mean_size": 17.6}, "r²SCAN-D4 against ωB97M-V": {"on_each_member's_sign": {"agree": 4, "disagree": 1}, "on_each_pair's_order": {"agree": 9, "disagree": 0, "too_close_to_tell": 1}, "mean_difference": -0.43, "mean_absolute_difference_as_percent_of_the_mean_size": 44.4, "mean_absolute_difference_in_changes_between_members_as_percent_of_their_mean_size": 8.9}, "B2GP-PLYP-D3(BJ) against ωB97M-V": {"on_each_member's_sign": {"agree": 4, "disagree": 1}, "on_each_pair's_order": {"agree": 9, "disagree": 0, "too_close_to_tell": 1}, "mean_difference": -0.536, "mean_absolute_difference_as_percent_of_the_mean_size": 55.4, "mean_absolute_difference_in_changes_between_members_as_percent_of_their_mean_size": 17.8}}}]}